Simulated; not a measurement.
{"step": "Rh(EtCp)(chd)* → Rh(chd)* + (EtCp)*", "covered_by": "O*, 12 in the cell, or 7.6 a nm²", "abbreviations": {"EtCp": "ethylcyclopentadienyl, C7H9", "chd": "1,3-cyclohexadiene, C6H8"}, "face": "Rh(111)", "about": "Part of a network of reactions for the thermal atomic layer deposition of Rh on itself. The slab was cut from the crystal at rev-vdW-DF2's lattice (a = 3.811 Å), and is 6.6 Å thick, with its lowest 50% of atoms held. In rev-vdW-DF2's tests of this slab with Cl, CO and an adatom, a finer k-mesh than the energies' moved an energy of adsorption by up to 0.01 eV (0.6%), a wider cell (where the site was the same) by 0.04 eV (2.1%), and more held layers by 0.06 eV (3.0%), where the percentages are of those energies' mean size. The clean slab has no moment in rev-vdW-DF2, but r²SCAN+rVV10 has a magnetic state that is 3 meV an atom lower, which isn't used.", "method": "Plane-wave PAW DFT in our DFT code. rev-vdW-DF2 made the structures and vibrations, from starts that learned potentials proposed, and r²SCAN+rVV10, optB88-vdW and RPBE are single points on those structures. optB88-vdW is close kin to rev-vdW-DF2, so their agreement shows little. RPBE has no dispersion, so it binds large fragments too weakly, to the slab and to each other. A star marks what is adsorbed. Energies are electronic, with no zero-point energy unless they say so. PET-MAD ran with D3 dispersion. The slab is Rh100, with its lowest 50 atoms held, in a cell of 1.57 nm² by 27.5 Å, with a dipole correction. Its k-mesh is 2×2 shifted for structures and 3×3 for energies, which are extrapolated from a Gaussian smearing of 0.2 eV. Each energy had a search for lower electronic states. rev-vdW-DF2's also tested for a magnet, and the other methods have spin only where it found one. In a bond or a structure the slab's atoms are marked (s) and the layer's (l), and z is from the slab's highest atom under the layer alone. Atoms count as bonded within 1.22 times the sum of their covalent radii plus 0.1 Å, and hollows of different stacking aren't told apart. Wavenumbers are with the slab held still, so by the reduced mass the stretch of a bond to one of its atoms is too low, by up to about half where that atom is much the lighter. The layer is held still too, so the stretch of a heavy atom's bond to one of its light atoms can be several times too low. The layer's copies are spectators, and whatever the equation names is added to them. Every structure has that same count, which stay whole on the slab but are arranged anew, and its energy is taken against the layer alone, as its own search arranged it, which needn't be the lowest way. What is added can squeeze the spectators into the rest of a small cell, which can cost more than on a wide face at this coverage. Only a metal atom that is added, bare or in a complex, may bond to spectators, and not if one of its ligands is their like. Any other bond to one counts as another species, and so as another step. Whether such a layer would form, or last at a process's temperature, isn't tested here. Each reactant and product is at its lowest found, in a cell of its own with the whole layer. But Rh(EtCp)(chd)* was sought by landing the free molecule, so a lower form may lie behind a barrier. A path may pass through such a form, and the values still count from the given one.", "the_layer_alone_in_rev-vdW-DF2": {"copies_by_their_bonds": {"O to 3 Rh": 12}}, "search": "The learned potential PET-MAD began 32 scans, tried tops in 144 further arrangements of the spectators, and refined the lowest. DFT tried 3 of its lowest paths, and a lower one may exist. Moves between sites, of the spectators too, are taken to be faster than the step.", "known_errors": ["Against 15 barriers of small molecules on Ru, Rh, Ir and NiAl, derived from measurements (three are those of functionals that match molecular beams, one of them RPBE), the mean absolute error was 0.41 eV (46% of the mean size) in rev-vdW-DF2, 0.50 (55%) in r²SCAN+rVV10, 0.35 (39%) in optB88-vdW and 0.16 (18%) in RPBE. On average rev-vdW-DF2 put the 7 from the gas 0.56 eV (77%) too low, the 5 splittings on the surface 0.29 eV (31%) too low and the 3 recombinations 0.28 eV (22%) too high. In rev-vdW-DF2, 29 differences between them of over 0.2 eV (0.87 on average) were 58% off, and 86% had the right sign. So rev-vdW-DF2 missed our pass mark (0.2 eV and 25%, with differences under 50% off and 85% right in sign). RPBE met it. Trends between faces are barely tested. No measured case had a halogen, a precursor or a large ligand, or was on Mo or a silicide.", "In all 26 whole reactions that were checked against tabulated enthalpies (of metal halides, carbonyls and RuO₄), all four methods put the way from the gaseous precursor to the film too far uphill, by a mean 1.6 to 1.9 eV a molecule (47% to 57% of the mean size). Their spread doesn't show this error, and how it's shared among the steps is unknown.", "That check is of clean faces. Among spectators only two values were checked, water's binding among O on Ru and CO's barrier to burning among O on Rh (with 0.44 of a layer, against the measured 0.5), and the mean absolute error was 0.18 eV (20% of the mean size) in rev-vdW-DF2, 0.33 (37%) in r²SCAN+rVV10, 0.18 (21%) in optB88-vdW and 0.27 (30%) in RPBE. These are too few for a pass.", "A lower arrangement may exist. A fragment that is no step's reactant has seldom had such a start.", "Of 161 random states and tops on covered faces, a search twice as long from another seed found one lower by over 0.1 eV for 29 (18%), by 1.12 eV at most, and only a higher one for 25. It found one for 1 of the 2 that had none.", "In 14 random cases with no spin in the narrower cells, VASP's r²SCAN+rVV10 gave the saddles' heights over their two ends within 0.008 eV of this program's on average (1.0% of their mean size), and 0.04 eV at worst."], "outcome": "The top is a saddle that was converged on DFT's forces, with a negative curvature along its mode. DFT relaxations from its two sides gave the structures before and after it. Those could stop at 0.05 eV/Å, so either may be a shelf and no true minimum. It's the highest point of a path of several stages, not all of which DFT followed. The reactants are still whole on both sides of this saddle, so it only changes how they're bound. ", "top_above_the_reactants_eV": {"covered": {"rev-vdW-DF2": 1.27, "r²SCAN+rVV10": 1.15, "optB88-vdW": 1.18, "RPBE": 2.2, "range": "1.05 eV, 72% of their mean size (0.12 eV without RPBE)"}}, "top_above_the_free_molecule_eV": {"covered": {"rev-vdW-DF2": 0.03, "r²SCAN+rVV10": -0.26, "optB88-vdW": -0.33, "RPBE": 2.18, "range": "2.51 eV, 359% of their mean size (0.36 eV without RPBE)", "signs": "differ, but only by RPBE's"}}, "rates": {"about": "By transition-state theory, at kT/h over the highest in free energy of the top and the two sides, with no tunnelling, diffusion or count of equivalent paths. Where two fragments meet, a constant is per site, and is to be multiplied by both coverages. The adsorbate's atoms vibrate harmonically on a rigid slab, with imaginary modes and those under 50 cm⁻¹ raised to that, which understates the entropy of what is loosely bound. They leave out the layer's own vibrations and the entropy of its arrangements. The products apart have no energy here, so no rise to them is counted.", "°C": [200, 300, 400], "forward": {"rev-vdW-DF2_zero_point_change_to_the_top_eV": -0.01, "rev-vdW-DF2_prefactor_over_the_top_at_300_°C_per_s": "2.6e+11", "log10_rate_constant_per_s": {"rev-vdW-DF2": [-2.0, 0.4, 2.0], "r²SCAN+rVV10": [-0.8, 1.4, 2.9], "optB88-vdW": [-1.1, 1.1, 2.7], "RPBE": [-11.9, -7.8, -5.0], "range": [11.1, 9.2, 7.9], "range_without_RPBE": [1.2, 1.0, 0.9]}}, "from_the_gas": {"about": "Of an ideal gas that is trapped at every collision, and then either leaves or takes this step, on 15 sites a nm². It assumes a free way to where the path begins, which may be a ready hole in the layer, so the real chance may be orders of magnitude lower.", "collisions_per_site_and_s_at_10_Pa": [4900.0, 4400.0, 4100.0], "log10_chance_per_collision_if_the_way_in_is_free": {"rev-vdW-DF2": [-7.0, -6.7, -6.5], "r²SCAN+rVV10": [-3.9, -4.2, -4.3], "optB88-vdW": [-3.1, -3.5, -3.8], "RPBE": [-29.9, -25.6, -22.6], "range": [26.8, 22.1, 18.8], "range_without_RPBE": [3.9, 3.2, 2.7]}}}, "in_rev-vdW-DF2": {"apart": {"Rh(EtCp)(chd)*": "no bond to the slab"}, "along_the_path": {"before": {"eV_against_the_top_on_the_structures_mesh": -1.22, "parting_Rh1–C12_Å": 2.22, "bonded": "no bond to the slab"}, "top": {"eV_against_the_top_on_the_structures_mesh": 0.0, "parting_Rh1–C12_Å": 2.16, "bonded": "Rh to 2 Rh; Rh to a spectator's O"}, "after": {"eV_against_the_top_on_the_structures_mesh": -0.34, "parting_Rh1–C12_Å": 2.15, "bonded": "Rh to 2 Rh; Rh to a spectator's O"}}, "at_the_top": {"bonds_to_the_slab_Å": {"Rh1–Rh(s)": [3.01, 3.11]}, "own_bonds_Å": {"C2–C6": 1.52, "C6–C9": 1.49, "C9–C10": 1.39, "Rh1–C12": 2.16, "C10–C12": 1.46, "C12–C14": 1.48, "C9–C16": 1.46, "C14–C16": 1.36, "Rh1–C18": 2.14, "Rh1–C20": 2.16, "C18–C20": 1.43, "Rh1–C22": 2.2, "C20–C22": 1.43, "C22–C24": 1.5, "C24–C27": 1.54, "Rh1–C30": 2.2, "C18–C30": 1.43, "C27–C30": 1.52}, "bader_charge_e": 0.95, "bader_charges_e": {"Rh1": 0.6, "C2": 0.03, "C6": 0.05, "C9": -0.01, "C10": -0.08, "C12": -0.1, "C14": -0.06, "C16": -0.03, "C18": -0.07, "C20": -0.07, "C22": -0.06, "C24": 0.05, "C27": 0.05, "C30": -0.06}, "work_function_eV": {"the_layer_alone": 6.37, "with_it": 4.64}, "wavenumbers_cm-1": "47i 34 56 60 80 83 95 116 119 134 152 163 190 223 252 261 268 304 323 348 392 416 529 539 556 571 600 622 701 733 772 781 801 809 834 847 860 880 891 910 926 939 982 984 990 999 1004 1024 1039 1048 1061 1066 1101 1124 1152 1161 1202 1207 1227 1241 1253 1298 1306 1322 1336 1366 1386 1388 1415 1418 1432 1447 1449 1451 1456 1502 2896 2920 2931 2942 2953 2969 2984 3004 3017 3046 3069 3075 3097 3113 3118 3137 3148", "to_the_nearest_spectators_Å": ["Rh1–O(l) 2.06", "H21–O(l) 2.08", "H19–O(l) 2.10"]}}, "notes": ["Rh(EtCp)(chd)* is bound differently on the clean face (C to 1 Rh (×4)), so the two faces' values are of unlike states.", "The clean face's top is no saddle."], "doubts": ["The barrier to getting through the layer from the gas has no estimate here, and may be what limits this step.", "Some of these results are doubtful; see the notes after them."], "notes_on_the_results": {"doubts": ["Rh(EtCp)(chd)* has a moment, but r²SCAN+rVV10 would make the whole slab a magnet. So that method ran without spin, and its energy includes rev-vdW-DF2's change with spin, of -0.01 eV.", "Rh(EtCp)(chd)* has no bond to the surface, but a Bader charge of +0.59 e in rev-vdW-DF2. The energy of such a transfer of charge depends on the cell's area, and these functionals tend to overstate it."]}, "run_times": ["a search for a fragment's layers with the learned potential PET-MAD (133 atoms): 1,316 s on 16 vCPUs (AMD EPYC).", "anneals by molecular dynamics, and relaxations with a learned potential, and not DFT (112 atoms): 91 s on one shared H100.", "relaxations with a learned potential, and not DFT (112 atoms): 1 s on one shared H100.", "rev-vdW-DF2 relaxation of a slab in our DFT code, 4 runs (112 atoms): 83 to 113 s each on 16 vCPUs (AMD EPYC).", "rev-vdW-DF2 single point on a slab in our DFT code, with a search for lower electronic states, 3 runs (112 atoms): 72 to 828 s each on 16 vCPUs (AMD EPYC).", "a search for a fragment's poses with the learned potential PET-MAD (131 atoms): 1,600 s on 16 vCPUs (AMD EPYC).", "a search for a step's saddles with the learned potential PET-MAD, 3 runs (131 to 143 atoms): 3,653 to 7,043 s each on 16 vCPUs (AMD EPYC, Intel Xeon).", "a search for a fragment's poses among spectators with the learned potential PET-MAD (143 atoms): 718 s on 16 vCPUs (Intel Xeon).", "rev-vdW-DF2 search for a saddle and its ends in our DFT code, with the learned potential PET-MAD choosing the steps, 2 runs (143 atoms): 9,608 to 12,759 s each on 16 vCPUs (AMD EPYC, Intel Xeon).", "r²SCAN+rVV10 single point on a slab in our DFT code, with a search for lower electronic states, 2 runs (112 to 143 atoms): 408 to 926 s each on 16 vCPUs (AMD EPYC, Intel Xeon).", "optB88-vdW single point on a slab in our DFT code, with a search for lower electronic states, 2 runs (112 to 143 atoms): 104 to 553 s each on 16 vCPUs (AMD EPYC, Intel Xeon).", "RPBE single point on a slab in our DFT code, with a search for lower electronic states, 2 runs (112 to 143 atoms): 100 to 135 s each on 16 vCPUs (AMD EPYC, Intel Xeon).", "rev-vdW-DF2 single point on a slab in our DFT code, with a search for lower electronic states (143 atoms): 636 s on 32 vCPUs (Intel Xeon).", "a run of our DFT code that needed more memory, 6 runs (143 atoms): 370 to 2,716 s each on 16 vCPUs (AMD EPYC, Intel Xeon).", "rev-vdW-DF2 force constants of an adsorbate by finite differences in our DFT code, 6 runs (143 atoms): 1,176 to 4,021 s each on 32 vCPUs (AMD EPYC, Intel Xeon)."]}